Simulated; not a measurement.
{"title": "A matched pair for the selective deposition of Al₂O₃: AlCl₃, with BuSH as the inhibitor, on Ru(0001) and on SiO₂", "precursor": "AlCl₃ [aluminium trichloride]", "inhibitor": "BuSH [butanethiol]", "co-reactant": "H₂O [water]", "series": ["Selective deposition: AlCl₃ [aluminium trichloride], after BuSH [butanethiol], on two surfaces. The first is each member in turn, and the second is amorphous SiO₂ with 4.1 OH per nm²", "Selective deposition: each precursor, after BuSH [butanethiol], on two surfaces. The first is bare Ru(0001), and the second is amorphous SiO₂ with 4.1 OH per nm²"], "method": "Plane-wave PAW DFT, on periodic slabs. Learned potentials quenched any glass and proposed the poses and paths, and r²SCAN+rVV10 refined the lowest, so it gives the structures, bond lengths and charges. The other functionals' energies are single points on those structures, with hybrids only where the slab has a gap. A lower pose or path may exist, and only a few sorts of first reaction were searched. On a layer those were up to three sorts at what is left of the surface, and one attack on the inhibitor.", "known_errors": "Such calculations failed our test of whether they predict a measured selectivity. A kinetic rule, which we fixed beforehand, turned their energies into a call of growth on one surface, on the other, or with no selectivity. It was right for 22 of 50 published cases (44%), where always saying “no selectivity” is right for 25. Of the 25 selective cases it got 6 and had 3 backwards, and it called 9 of the other 25 selective. Where all the functionals agreed it was right for 19 of 38. On 24 further cases it got 11, as does that same guess. This tests the slabs, the energies and that rule together, and says nothing of any one energy's accuracy. The simpler comparisons of rates that are given here weren't tested themselves, and neither they nor the methods' agreement should be read as a forecast of whether or where a film grows. Each surface is one small, ideal patch, which is taken to stay as it is. A rate is that of the most reactive site that was found, however scarce, so a face with few such sites can seem as reactive as one with many. Steps, grain boundaries, dirt, later reactions, the precursor's decomposition in the gas and the growth of nuclei are left out, so a ratio of first steps' rates isn't a film's selectivity. This method's transition states missed our check against measurements: r²SCAN+rVV10 put 18 of 19, mostly of small molecules on silicon and metals, lower against the gas than experiments do, and was off by 0.38 eV on average (76% of their mean size, or 3.7 decades in a rate at 250 °C), and rev-vdW-DF2 by 0.30 eV (59%). A second check judged r²SCAN+rVV10's mean errors by pass marks that we fixed beforehand. Its measurements are mostly of small molecules, and its desorptions mostly of weakly bound ones, near 200 K. The 55 free-energy barriers to desorption from metals were 22% off, mostly too high, which passes, but is no better than guessing one value for all (rev-vdW-DF2 was 30% off, mostly too low, and misses). Without Au and Ag r²SCAN+rVV10's error is 32%, which would miss. The 31 on bare oxides and graphite were 18% off, which passes (rev-vdW-DF2 was 29% off, and misses). The 20 prefactors of desorption were 1.5 decades off, mostly too high, which only just passes, but is no better than guessing one value for all. The 16 free-energy barriers to a first reaction on metals were 26% off, mostly too low, which misses (rev-vdW-DF2 was 26% off, mostly too low, and misses). The 14 free-energy barriers to a layer's decomposition on metals were 51% off, mostly too high, which misses, and is no better than guessing one value for all (rev-vdW-DF2 was 50% off, and misses). The worst was four times too high, in a perfect layer that left its fragments no free site, and 3 more layers gave no value. The 10 chances that a precursor reacts at a collision were 4.2 decades off, too high in 8, which misses, and is no better than guessing one value for all (rev-vdW-DF2 was 4.0 decades off, too high in 8, and misses). About half of those references are our estimates from the dose that saturates a face, whereas the calculation is for its best site. The 12 chances that H₂ or CH₄ reacts at a collision with a metal were 1.6 decades off, too high in 12, which passes (rev-vdW-DF2 was 1.0 decades off, too high in 10, and passes). The 43 full layers' densities were 27% off, which misses. On metals the outcome was right for 42 of 43 molecules that react on heating, and 18 of 27 that leave whole, which misses. Another 5 of its slowest cases hadn't ended. No rate was checked for a precursor of Mo, Ru or Hf, on a native oxide, or for any precursor on a layer. The SiO₂ slab isn't in its lowest form. The values here count from the slab as it was prepared, unless they say otherwise.", "definitions": "Energies are electronic ones, in eV, with no zero-point term. A binding energy, a top and a reaction energy count from the surface and the molecule apart, and are negative where they lie lower. A reaction's top is its highest saddle, or what stands in for one, and its products may lie higher still. Its barrier is that top above the whole molecule's bound state, as it's given. No barrier was searched between that state and the gas or a path's start, so the desorption barrier is taken as the binding's size. A reaction's values are those of the site where its path was followed, and its product may lie lower at another. A table of the fastest reaction's rates takes each method's own fastest at each temperature. But on a layer each reaction's way in from the gas was followed too, and gives the top where it's the harder step. A layer's loss counts from the intact layer, with any co-reactant apart. It's that of one of the better-held molecules, so a weaker one may go sooner, and the last ones later. A method that has no value for it is given r²SCAN+rVV10's in the fates. Those and the uptakes are a freshly dosed layer's, before any co-reactant. A star marks what is bound to the surface, and ·H a molecule or ligand that has taken up a hydrogen.", "rates": {"about": "Rates are by transition-state theory, from each named method's energies on r²SCAN+rVV10's structures, with a value for each temperature. The spread is the range of the methods' logarithms. rev-vdW-DF2 and optB88-vdW are close kin, so their agreement shows little. Gases are ideal, with their translation, rigid rotation, symmetry number and spin. Calculated vibrations are r²SCAN+rVV10's harmonic ones, of the whole molecule and of the surface's light atoms that it engages. A small imaginary one counts as real, and any under 50 cm⁻¹ is raised to that. Estimated vibrations come from a rule of ours, which turns a gas's rigid motions into soft vibrations and is fitted to calculated ones, so their prefactors are only typical ones. On 919 calculated states, most of them outside that fit, it misses the free energy's thermal part by 12% on average (about 13-fold in a rate at 280 °C), and by far more with bulky ligands, so it's shifted to match a like calculated state where there is one. Every site is taken to cover 0.2 nm², to match the calculated one, to ignore its neighbours and to trap each molecule that strikes it while it's empty. Desorption follows from that by detailed balance. “At once” marks a constant over kT/h, about 10¹³ s⁻¹, where this theory fails and no spread is given. A reaction's rate is how fast an unreacted site is converted for good, if that were its only reaction. A product can fall back until its by-product leaves, or until a further step uses it up, which is assumed to take a second. Only the time that a site spends unreacted is counted, so a rate can exceed that step's. A layer's group that leaves as a molecule counts as lost only once it's in the gas. An H atom that splits off an arriving molecule on a metal is assumed not to return. The rate includes the wait for a molecule, so it can't exceed the collisions, and methods that all reach that limit may still differ on the barrier. Tunnelling, other conformers and a weakly bound molecule's free gliding are left out, so the spread isn't the whole error. These are single steps on an ideal face, and not rates of growth.", "celsius": [150, 250, 350], "pressures_Pa": {"precursor": 10, "inhibitor": 100, "co-reactant": 100}}, "surfaces": {"Ru(0001)": {"is": "bare Ru(0001)", "work_function_eV": {"r²SCAN+rVV10": 5.15}}, "SiO₂": {"is": "amorphous SiO₂ with 4.1 OH per nm²", "note": "This is one patch of 1.5 nm² of one glass, whose sites differ from each other and from other patches'. It has strained small rings, and hollows about 5 Å deep.", "its_form_here": "These are the values of another form of the surface, 0.02 eV below the prepared one in r²SCAN+rVV10, to which it relaxed once a molecule was taken off.", "slab's_band_edges_from_the_vacuum_eV": {"r²SCAN+rVV10": {"highest_filled": -7.92, "lowest_empty": -1.73}, "HSE06-D3(BJ)": {"highest_filled": -8.86, "lowest_empty": -1.54}}}}, "precursor_on_the_clean_surfaces": {"Ru(0001)": {"cell": "1.01 nm², 64 atoms before the gas, 3×3 k-points and 510 eV", "whole_molecule": {"held_by": "3 bonds between its Al and the face's Ru and 2 bonds between its Cl and the face's Ru", "shortest_distances_Å": {"its Al to the face's Ru": 2.49, "its Cl to the face's Ru": 2.46}, "its_most_stretched_bond": "Al–Cl, by 10%", "bader_charge_of_the_bound_molecule_e": 0.07, "binding_energy_eV": {"r²SCAN+rVV10": -2.65, "rev-vdW-DF2": -2.29, "optB88-vdW": -2.25, "spread": "0.40 eV (15%)"}, "vibrations": "calculated", "desorption": {"log10_prefactor_per_second_at_250_C": 16.5, "log10_rate_constant_per_second": {"r²SCAN+rVV10": [-13.8, -8.0, -4.1], "rev-vdW-DF2": [-9.6, -4.6, -1.2], "optB88-vdW": [-9.2, -4.3, -0.9], "spread": [4.6, 3.7, 3.2]}}}, "fastest_reaction_by_r²SCAN+rVV10_at_250_C": {"equation": "AlCl₃ → AlCl₂* + Cl*", "doubts": ["Some of these results are doubtful; see the notes after them."], "sort": "scission of its Al–Cl bond", "lengths_at_its_top_Å": {"Al–Cl, parting": 2.46}, "bader_charge_of_the_gas's_atoms_at_its_end_e": 0.11, "reaction_energy_eV": {"r²SCAN+rVV10": -2.92, "rev-vdW-DF2": -2.56, "optB88-vdW": -2.46, "spread": "0.46 eV (16%)"}, "vibrations": "calculated", "log10_prefactor_per_second_at_250_C": 12.5, "notes_on_the_results": {"doubts": ["By r²SCAN+rVV10 at 250 °C its product mostly falls back, so its rate rests on the assumed further step, and would be higher if that is quicker, as when its parts move apart on the metal or one of them desorbs."]}}}, "SiO₂": {"cell": "1.45 nm², 101 atoms before the gas, 1×1 k-points and 540 eV", "whole_molecule": {"held_by": "1 bond between its Al and the face's O and 1 hydrogen bond between its Cl and the face's H", "shortest_distances_Å": {"its Al to the face's O": 1.85, "its Cl to the face's H": 2.28}, "its_most_stretched_bond": "Al–Cl, by 4%", "bader_charge_of_the_bound_molecule_e": 0.02, "binding_energy_eV": {"r²SCAN+rVV10": -1.88, "rev-vdW-DF2": -1.67, "optB88-vdW": -1.81, "HSE06-D3(BJ)": -1.91, "ωB97M-V": -1.79, "spread": "0.24 eV (13%)"}, "vibrations": "calculated", "desorption": {"log10_prefactor_per_second_at_250_C": 17.2, "log10_rate_constant_per_second": {"r²SCAN+rVV10": [-4.3, -0.2, 2.6], "rev-vdW-DF2": [-1.8, 1.8, 4.3], "optB88-vdW": [-3.5, 0.5, 3.1], "HSE06-D3(BJ)": [-4.7, -0.5, 2.3], "ωB97M-V": [-3.3, 0.7, 3.3], "spread": [2.9, 2.3, 2.0]}}}, "fastest_reaction_by_r²SCAN+rVV10_at_250_C": {"equation": "O–H* + AlCl₃ → O–AlCl₂* + HCl", "sort": "exchange of its Cl with the face's O–H", "lengths_at_its_top_Å": {"O–H, parting": 1.37, "H–Cl, forming": 1.43, "Al–O, forming": 1.78}, "reaction_energy_with_the_by_product_in_the_gas_eV": {"r²SCAN+rVV10": -0.86, "rev-vdW-DF2": -0.7, "optB88-vdW": -0.81, "HSE06-D3(BJ)": -0.85, "ωB97M-V": -0.87, "spread": "0.17 eV (20%)"}, "the_same_with_the_product_settled_to_a_lower_form_which_the_rates_do_not_use_eV": {"r²SCAN+rVV10": -1.38, "rev-vdW-DF2": -1.22, "optB88-vdW": -1.32, "HSE06-D3(BJ)": -1.36, "ωB97M-V": -1.35, "spread": "0.16 eV (12%)"}, "desorption_barrier_of_the_by_product_eV": {"r²SCAN+rVV10": 0.35, "rev-vdW-DF2": 0.29, "optB88-vdW": 0.31, "HSE06-D3(BJ)": 0.31, "ωB97M-V": 0.27, "spread": "0.08 eV (23%)"}, "vibrations": "calculated", "log10_prefactor_per_second_at_250_C": 11.8}}}, "inhibitor_on_the_clean_surfaces": {"Ru(0001)": {"cell": "1.01 nm², 64 atoms before the gas, 3×3 k-points and 510 eV", "whole_molecule": {"held_by": "2 bonds between its S and the face's Ru", "shortest_distances_Å": {"its S to the face's Ru": 2.3}, "bader_charge_of_the_bound_molecule_e": -0.01, "binding_energy_eV": {"r²SCAN+rVV10": -2.08, "rev-vdW-DF2": -1.77, "optB88-vdW": -1.71, "spread": "0.37 eV (18%)"}, "vibrations": "calculated", "desorption": {"log10_prefactor_per_second_at_250_C": 18.3, "log10_rate_constant_per_second": {"r²SCAN+rVV10": [-5.8, -1.2, 1.9], "rev-vdW-DF2": [-2.1, 1.8, 4.5], "optB88-vdW": [-1.4, 2.4, 4.9], "spread": [4.4, 3.6, 3.0]}}}, "fastest_reaction_by_r²SCAN+rVV10_at_250_C": {"equation": "BuSH → SBu* + H*, by S–H scission", "sort": "scission of its S–H bond", "lengths_at_its_top_Å": {"S–H, parting": 1.4}, "bader_charge_of_the_gas's_atoms_at_its_end_e": -0.54, "vibrations": "calculated", "log10_prefactor_per_second_at_250_C": 12.3}, "other_reactions": [{"equation": "BuSH → C₄H₉S* + H*, by C–H scission", "doubts": ["Some of these results are doubtful; see the notes after them."], "notes_on_the_results": {"doubts": ["Its reaction energy is that of a lower form of the product, to which no way was calculated."]}}]}, "SiO₂": {"cell": "1.45 nm², 101 atoms before the gas, 1×1 k-points and 540 eV", "whole_molecule": {"held_by": "2 hydrogen bonds between its S and the face's H", "shortest_distances_Å": {"its S to the face's H": 2.17}, "bader_charge_of_the_bound_molecule_e": 0.09, "binding_energy_eV": {"r²SCAN+rVV10": -0.94, "rev-vdW-DF2": -0.9, "optB88-vdW": -1.14, "HSE06-D3(BJ)": -1.03, "ωB97M-V": -0.94, "spread": "0.24 eV (26%)"}, "vibrations": "calculated", "desorption": {"log10_prefactor_per_second_at_250_C": 17.4, "log10_rate_constant_per_second": {"r²SCAN+rVV10": [7.6, 9.5, 10.8], "rev-vdW-DF2": [8.1, 9.9, 11.1], "optB88-vdW": [5.2, 7.5, 9.1], "HSE06-D3(BJ)": [6.5, 8.6, 10.0], "ωB97M-V": [7.6, 9.5, 10.8], "spread": [2.9, 2.4, 2.0]}}}, "fastest_reaction_by_r²SCAN+rVV10_at_250_C": {"equation": "OH* + BuSH → SBu* + H₂O", "sort": "condensation of its S–H with the face's O–H group", "lengths_at_its_top_Å": {"S–H, parting": 1.68, "Si–O, parting": 1.74, "H–O, forming": 1.16, "Si–S, forming": 2.47}, "desorption_barrier_of_the_by_product_eV": {"r²SCAN+rVV10": 0.2, "rev-vdW-DF2": 0.06, "optB88-vdW": 0.13, "HSE06-D3(BJ)": 0.06, "ωB97M-V": 0.17, "spread": "0.14 eV (70%)"}, "vibrations": "calculated", "log10_prefactor_per_second_at_250_C": 11.9}, "other_reactions": [{"equation": "BuSH → SBu* + H*, by S–H scission, opening one of the face's Si–O bonds", "notes_on_the_results": {"doubts": ["At 250 °C its product mostly falls back.", "A path with a saddle 0.12 eV lower was passed over, for its poorer product or its other stages."]}}]}}, "inhibitor_layers": {"Ru(0001)": {"form": "a layer of C₄H₉S from BuSH, held by S–Ru bonds (BuSH → C₄H₉S* + ½ H₂)", "molecules_in_the_cell": 9, "molecules_per_nm2": 5.7, "height_Å": 7.7, "bonds_to_the_face": {"S–Ru": {"for_each_molecule": 2.8, "mean_Å": 2.37}}, "share_of_the_face_hidden_from_above": 0.99, "widest_opening_from_above_Å": 0.2, "widest_opening_with_one_missing_Å": 2.3, "energy_of_adding_the_first_eV": {"r²SCAN+rVV10": -2.93, "rev-vdW-DF2": -2.64, "optB88-vdW": -2.6, "spread": "0.33 eV (11%)"}, "loss_by_heat": {"equation": "C₄H₉S* → C₄H₉* + S*", "doubts": ["Some of these results are doubtful; see the notes after them."], "reaction_energy_eV": {"r²SCAN+rVV10": 0.16, "rev-vdW-DF2": 0.11, "optB88-vdW": 0.09, "spread": "0.07 eV (44%)"}, "vibrations": "calculated and estimated", "log10_rate_of_crossing_its_top_per_molecule_per_second": {"r²SCAN+rVV10": [4.7, 6.3, 7.4], "rev-vdW-DF2": [5.4, 6.8, 7.8], "optB88-vdW": [5.0, 6.5, 7.6], "spread": [0.7, 0.5, 0.4]}, "notes_on_the_results": {"doubts": ["By r²SCAN+rVV10 at 250 °C its product mostly falls back, so its rate of crossing is an upper limit on its decomposing by this path.", "In C₄H₉S* → C₄H₉* + S* nothing was followed to the gas. Its products were reached by no joined path, and may still lie far above their lowest places. So the molecule may decompose nearly as fast as it crosses that top.", "Its reaction energy is that of a lower form of the product, to which no way was calculated.", "The layer is crowded, in that its weakest molecule gains 1.0 eV less than a lone one in r²SCAN+rVV10. Any one molecule's loss can relieve that, so a fast loss may only thin the layer.", "Some states of C₄H₉S* → C₄H₈ + SH* were found at another of the layer's molecules than its first path, so the atoms that are listed for those may be a bystander's."]}}, "loss_by_H₂O": {"equation": "C₄H₉S* + H₂O → BuSH + OH*", "doubts": ["Some of these results are doubtful; see the notes after them."], "note": "In r²SCAN+rVV10 its top is crossed far faster than this, and the rate is set by the escape of what leaves.", "reaction_energy_with_the_by_product_adsorbed_eV": {"r²SCAN+rVV10": 0.85, "rev-vdW-DF2": 0.96, "optB88-vdW": 0.89, "spread": "0.11 eV (13%)"}, "reaction_energy_with_the_by_product_in_the_gas_eV": {"r²SCAN+rVV10": 2.14, "rev-vdW-DF2": 2.06, "optB88-vdW": 2.19, "spread": "0.13 eV (6%)"}, "the_same_with_the_product_settled_to_a_lower_form_which_the_rates_do_not_use_eV": {"r²SCAN+rVV10": 1.51, "rev-vdW-DF2": 1.43, "optB88-vdW": 1.52, "spread": "0.09 eV (6%)"}, "vibrations": "calculated", "notes_on_the_results": {"doubts": ["A stretch of its way has no located saddle, and a higher one may lie there.", "The layer is crowded, in that its weakest molecule gains 1.0 eV less than a lone one in r²SCAN+rVV10. Any one molecule's loss can relieve that, so a fast loss may only thin the layer."]}}}, "SiO₂": {"form": "a layer of C₄H₉S from BuSH, held by S–Si bonds, in place of some of the face's OH (BuSH + OH* → C₄H₉S* + H₂O)", "molecules_in_the_cell": 5, "molecules_per_nm2": 3.4, "height_Å": 3.5, "bonds_to_the_face": {"S–Si": {"for_each_molecule": 1.0, "mean_Å": 2.11}}, "share_of_the_face_hidden_from_above": 0.94, "widest_opening_from_above_Å": 1.6, "widest_opening_with_one_missing_Å": 2.4, "face's_protons_left_in_the_cell": {"O–H": 1}, "energy_of_adding_the_first_eV": {"r²SCAN+rVV10": 0.24, "rev-vdW-DF2": 0.19, "optB88-vdW": 0.06, "HSE06-D3(BJ)": 0.06, "ωB97M-V": 0.2, "spread": "0.18 eV (75%)"}, "notes_on_the_results": {"doubts": ["By r²SCAN+rVV10 this form wouldn't be taken up in 100 s at 100 Pa and then stay for a second, between 100 and 300 °C, so the layer may not form.", "At 200 °C, with the inhibitor at 100 Pa and what it gives off at 0.1 Pa, this layer's free energy is about 1.7 eV a cell above that of the clean face, by r²SCAN+rVV10 and a lone molecule's thermal terms. So it would fill only with more of the inhibitor, or less of that gas."]}}}, "precursor_on_a_full_layer": {"Ru(0001)": {"note": "These take the layer as given, though r²SCAN+rVV10 doesn't show it to stay at 150 or 250 or 350 °C.", "not_searched": ["The products of scission of its Al–Cl bond didn't keep their bonds as DFT relaxed them."], "whole_molecule": {"held_by": "bonding of its Al to an inhibitor's C", "shortest_distances_Å": {"its Al to an inhibitor's C": 2.5}, "height_of_its_Al_above_the_undisturbed_layer's_highest_heavy_atom_Å": 1.8, "bader_charge_of_the_bound_molecule_e": 0.01, "binding_energy_eV": {"r²SCAN+rVV10": -0.51, "rev-vdW-DF2": -0.39, "optB88-vdW": -0.53, "spread": "0.14 eV (27%)"}, "vibrations": "estimated", "desorption": {"log10_prefactor_per_second_at_250_C": 17.1, "log10_rate_constant_per_second": {"r²SCAN+rVV10": [11.7, 12.7, "at once"], "rev-vdW-DF2": ["at once", "at once", "at once"], "optB88-vdW": [11.4, 12.5, "at once"]}}}}, "SiO₂": "It wasn't calculated, since this layer isn't shown to stay at any of these temperatures, by any of the methods."}, "precursor_on_a_layer_with_one_molecule_missing": {"Ru(0001)": {"note": "These take the layer as given, though r²SCAN+rVV10 doesn't show it to stay at 150 or 250 or 350 °C.", "not_searched": ["The products of scission of its Al–Cl bond didn't keep their bonds as DFT relaxed them."], "whole_molecule": {"held_by": "bonding of its Al to the face's Ru and bonding of its Cl to the face's Ru", "shortest_distances_Å": {"its Cl to the face's Ru": 2.55, "its Al to the face's Ru": 2.48}, "height_of_its_Al_above_the_undisturbed_layer's_highest_heavy_atom_Å": -4.6, "bader_charge_of_the_bound_molecule_e": -0.18, "binding_energy_eV": {"r²SCAN+rVV10": -2.21, "rev-vdW-DF2": -2.02, "optB88-vdW": -2.13, "spread": "0.19 eV (9%)"}, "vibrations": "estimated", "desorption": {"log10_prefactor_per_second_at_250_C": 17.1, "log10_rate_constant_per_second": {"r²SCAN+rVV10": [-8.6, -3.7, -0.3], "rev-vdW-DF2": [-6.3, -1.9, 1.2], "optB88-vdW": [-7.6, -2.9, 0.3], "spread": [2.3, 1.8, 1.5]}}}}, "SiO₂": "It wasn't calculated, since this layer isn't shown to stay at any of these temperatures, by any of the methods."}, "comparison": {"about": "These are calculated steps on ideal slabs, and no forecast of whether or where a film grows, even where the methods agree. A rule that we built on such steps called 22 of 50 published cases of selective deposition rightly (44%), where always saying “no selectivity” gets 25. What follows comes from the same states as the rates above. The precursor's uptake is how often an empty site gains it for at least a second. Where the bound molecule stays that long, every collision is assumed to count, less any that a calculated saddle before that state turns back. Otherwise it's the collisions times the chance of its likeliest reaction that leaves its central atom there. It has a range where a product can fall back or carry that atom off, or where the whole molecule, if it ignored its neighbours, would fill most sites but leaves within a second, as the further step that uses that state up takes a second or no time. Where r²SCAN+rVV10 has a by-product leave within that second, its calculated exit is the further step, and gives no range. By our own criterion the inhibitor stays where a lone molecule takes the layer's form within 100 s at 100 Pa, and then can't return to the gas within a second. A form that loses an H to a metal, or an acidic one to a bare metallic nitride's N or a metal's adsorbed O (whose hop to the metal is assumed), stays instead unless it's over 0.2 eV uphill in free energy, with that H adsorbed or gone as H₂ at 0.1 Pa, and always where we lack the H's energy. The layer is then taken to be complete, unless heat removes one of its molecules, or takes one over the top of a scission on a metal (other than a β hydrogen's), within a second, which may only thin it, and the precursor then has no rate. Nor has it where a form that wouldn't last crosses such a top, or loses one of two fragments other than H, sooner than it returns to the gas. Otherwise, where no form stays the surface is taken to be clean, though a few molecules may still break there, and where only another form does, whose layer wasn't calculated, the precursor has no rate. A layer is full by our own cut-off on what a further molecule gains, and a missing molecule's site is as it was before the inhibitor came. Further bonds, cross-links and reactions of a molecule's leftover ligands are left out, and only a few sorts of loss were searched. A form that has given off a by-product is assumed not to return, though on a hydroxylated oxide it might, by taking a neighbouring OH's proton.", "the_inhibitor's_fate": {"Ru(0001)": {"r²SCAN+rVV10": ["thins or decomposes", "thins or decomposes", "thins or decomposes"], "rev-vdW-DF2": ["thins or decomposes", "thins or decomposes", "thins or decomposes"], "optB88-vdW": ["thins or decomposes", "thins or decomposes", "thins or decomposes"]}, "SiO₂": {"r²SCAN+rVV10": ["reacts too slowly to stay", "reacts too slowly to stay", "reacts too slowly to stay"], "rev-vdW-DF2": ["reacts too slowly to stay", "reacts too slowly to stay", "reacts too slowly to stay"], "optB88-vdW": ["reacts too slowly to stay", "reacts too slowly to stay", "reacts too slowly to stay"], "HSE06-D3(BJ)": ["reacts too slowly to stay", "reacts too slowly to stay", "reacts too slowly to stay"], "ωB97M-V": ["reacts too slowly to stay", "reacts too slowly to stay", "reacts too slowly to stay"]}}, "log10_of_the_precursor's_uptake_on_Ru(0001)_over_that_on_SiO₂": {"without the inhibitor": {"r²SCAN+rVV10": [0.0, 0.0, 0.0], "rev-vdW-DF2": [0.0, 0.0, 0.0], "optB88-vdW": [0.0, 0.0, 0.0], "spread": [0.0, 0.0, 0.0]}}, "at_250_C": {"the inhibitor": "By r²SCAN+rVV10, on Ru(0001) the inhibitor thins or decomposes, and on SiO₂ it reacts too slowly to stay. On Ru(0001) heat breaks up a better-held molecule of the layer in very roughly 10^-6 s (C₄H₉S* → C₄H₉* + S*, +0.2 eV), though its fragments may rejoin. What that leaves can differ from the calculated gap.", "without the inhibitor": "By r²SCAN+rVV10, on Ru(0001) the precursor binds by 2.6 eV and stays, and is assumed to be taken up at every collision, which is an upper limit, as any barrier on its way in is left out. On SiO₂ the precursor binds by 1.9 eV and stays, and is assumed to be taken up at every collision, which is an upper limit, as any barrier on its way in is left out. Its calculated uptake is within tenfold on the two by all 3 methods. It's over 1 s⁻¹ on both by all 3 methods."}}, "run_times": {"about": "Measured hours of all the calculations that this pair draws on, most of which other records share. A card is a GPU.", "programs": ["dft", "dft", "PET-MAD-S 1.6.0", "dft-python", "simple-dftd3 1.7"], "r²SCAN+rVV10": {"core_hours": 2062.9}, "rev-vdW-DF2": {"core_hours": 278.46}, "optB88-vdW": {"core_hours": 314.98}, "HSE06-D3(BJ)": {"core_hours": 12.49, "card_hours": 0.09}, "ωB97M-V": {"core_hours": 34.19, "card_hours": 0.16}, "searches, and other runs": {"core_hours": 802.78, "card_hours": 0.24}}}